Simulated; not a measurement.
{"formula": "YV0.5Al0.5O3", "space_group": "Pnma", "property": "random alloy", "of": {"alloy": "YV1-xAlxO3", "x": 0.5}, "method": {"name": "r²SCAN+U (U = 1 eV on V) on a special quasirandom cell of 80 atoms, at 0 K and without the entropy of mixing; the gap is HSE06's without spin–orbit coupling, from that cell's highest filled level to its lowest empty one", "program": "The DFT code, and icet 4.0 for the arrangement", "known_error": "In our tests on seven magnetic oxides of Ti or V, HSE06's gap was 0.9 to 2.2 eV wider than the measured one."}, "notes": ["The gap is that of one small arrangement, whose outermost levels may lie on a few atoms, so it can differ in a larger cell.", "r²SCAN+U can choose the wrong magnetic order for an end member, or give one to a crystal that really has none.", "The distances are means over each shared site's 6 nearest atoms.", "The formation energy is relative to hcp Y (ferromagnetic in r²SCAN, unlike the real metal; the moments lower that metal by about 40 meV per Y atom), fcc Al, V's fitted energy and O₂'s fitted energy."], "values": {"band_gap_eV": 2.65, "mixing_energy_meV_per_atom": 9.9, "interaction_parameter_eV_per_shared_site": 0.198, "formation_energy_eV_per_atom": -3.497, "net_spin_moment_μB_per_atom": 0.2, "mean_sizes_of_spin_moments_in_atomic_spheres_μB": {"V": 1.5}, "density_g_per_cm3": 5.43, "volume_Å3_per_atom": 10.75, "volume_above_vegards_law_percent": 0.2, "mean_nearest_neighbour_distances_Å": {"V–O": 2.01, "Al–O": 1.93}}, "structure": {"cell": {"a": 5.506, "b": 7.465, "c": 5.23}, "sites": [["Y", "4c", 0.0641, 0.25, 0.4834], [{"V": 0.5, "Al": 0.5}, "4a", 0, 0, 0], ["O", "4c", 0.4679, 0.25, 0.5996], ["O", "8d", 0.1984, 0.5511, 0.6981]], "relaxed_in": "r²SCAN+U", "starting_structure": "one between the relaxed YVO3 and YAlO3, both begun in the structure of YVO3, which is a measured one from the Crystallography Open Database"}, "ground_state": {"method": "r²SCAN+U", "program": "dft", "energy_above_hull_meV_per_atom": 10}, "notes_on_the_results": {"notes": ["The cell's spins were started in the ferromagnetic order that was found for YVO3, with its ions' orbitals filled as in the end members. No other start was tried, so a lower state may exist, and a real alloy's spins may be disordered. The mixing energy is taken from each end member's own lowest state, which for YAlO3 has no moments.", "The structure is the supercell's average, in YVO3's symmetry, and the atoms lie up to 0.11 Å from its sites. A learned potential took the relaxation's first steps, and DFT finished it."]}, "run_times": {"this_property": ["r²SCAN+U single point, 12 runs (20 atoms): from 7 s (90 k-points, light settings) to 74 s (192 k-points, spin-polarised) on 4 vCPUs, summing to 6.8 min.", "r²SCAN+U single point, 21 runs (spin-polarised): from 14 s (20 atoms, 90 k-points, light settings) to 2.0 min (40 atoms, 48 k-points, light settings) on 16 vCPUs, summing to 20 min.", "r²SCAN+U search for the lowest filling of the orbitals, 2 runs (20 atoms, 18 k-points, spin-polarised, light settings): 43 s to 5.8 min each on 4 vCPUs (Intel Xeon).", "r²SCAN+U relaxation, 2 runs (20 atoms, spin-polarised): 73 s (90 k-points, 4 steps) and 84 s (36 k-points, 8 steps) on 4 vCPUs.", "r²SCAN+U relaxation (40 atoms, 24 k-points, spin-polarised, 5 steps): 6 s on one H100 GPU.", "r²SCAN+U single point with band energies (20 atoms, 200 k-points, bands at 118 k-points, spin-polarised): 41 s on 16 vCPUs (AMD EPYC).", "r²SCAN+U single point with band energies (20 atoms, 200 k-points, bands at 24 k-points, spin-polarised): 64 s on 4 vCPUs (Intel Xeon Platinum 8375C).", "The learned potential PET-MAD, first guess at the structure, which DFT may not use (20 atoms): 12 s on 4 vCPUs (AMD EPYC).", "r²SCAN single point, 3 runs (20 atoms): from 13 s (200 k-points) to 26 s (54 k-points, spin-polarised) on 4 vCPUs (Intel Xeon), summing to 54 s.", "r²SCAN relaxation (20 atoms, 54 k-points, 5 steps): 6 s on 16 vCPUs (Intel Xeon).", "r²SCAN relaxation (20 atoms, 36 k-points, 6 steps): 27 s on 4 vCPUs (Intel Xeon).", "r²SCAN single point with band energies, 2 runs (20 atoms, 200 k-points): 8 s (bands at 12 k-points) and 14 s (bands at 80 k-points) on 16 vCPUs (Intel Xeon).", "The learned potential PET-OMat, relaxations of the shaken end members, with the choice of their supercell (80 atoms): 57 s on 4 vCPUs (AMD EPYC).", "icet and the learned potential PET-OMat, search for a special quasirandom structure, and its relaxation to start DFT from (80 atoms): 28 s on 4 vCPUs (Intel Xeon).", "r²SCAN+U relaxation, with its SCF unconverged (80 atoms, 3×3×3 k-mesh, spin-polarised): 36 min on 16 vCPUs (Intel Xeon).", "r²SCAN+U relaxation, unconverged (80 atoms, 3×3×3 k-mesh, spin-polarised, 6 steps): 2.2 h on 32 vCPUs (Intel Xeon).", "r²SCAN+U relaxation, unconverged (80 atoms, 3×3×3 k-mesh, spin-polarised, 6 steps): 39 min on 16 vCPUs (Intel Xeon).", "r²SCAN+U relaxation (80 atoms, 3×3×3 k-mesh, spin-polarised, 7 steps): 23 min on 16 vCPUs (Intel Xeon).", "r²SCAN+U single point, with its SCF unconverged (80 atoms, 48 k-points, spin-polarised): 81 min on 16 vCPUs (Intel Xeon).", "r²SCAN+U single point (80 atoms, 48 k-points, spin-polarised): 51 min on 32 vCPUs (Intel Xeon).", "r²SCAN+U single point with band energies, with its SCF unconverged, 4 runs (80 atoms, 48 k-points, spin-polarised): from 64 min to 1.8 h (both of those: bands at 37 k-points) on 16 vCPUs (Intel Xeon), summing to 5.9 h.", "r²SCAN+U single point with band energies, 2 runs (80 atoms, 48 k-points, spin-polarised): 41 min (bands at 37 k-points) and 61 min (bands at 21 k-points) on 32 vCPUs (Intel Xeon).", "HSE06 single point (80 atoms, 8 k-points, spin-polarised): 7.5 min on 32 vCPUs (Intel Xeon).", "Together these used 305 vCPU-hours and 6 s of an H100.", "Its runs, timed or not, include those on its pure end members."]}}